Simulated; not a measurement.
{"formula": "LaPuPd2As2O2", "space_group": "P4mm", "property": "Bader charges", "method": {"name": "r²SCAN, with Bader's analysis of the density", "program": "our DFT code", "known_error": "In our tests on over 100 crystals, our DFT code's and VASP's mean charges of an element differed by 0.01 e in the median, and by about 0.3 e at most, in perchlorates, where our DFT code's match a calculation with all the electrons."}, "notes": ["Sites are numbered by element in the order of the structure's list, and are given only where an element's atoms differ by 0.05 e or more.", "A Bader charge is not an oxidation state: in a salt it's usually smaller, and in an alloy it also counts how the atoms share the space.", "Our own script averages the atoms' charges, and gives any maximum of the density on a bond between two like atoms of a non-metal or metalloid to those atoms.", "Electrons between the atoms, as in an electride, count as an atom's unless the density has a maximum there.", "The values leave out spin–orbit coupling.", "The remaining notes are on the crystal's structure and ground state.", "A partly filled 5f shell has several states in r²SCAN, and a calculation can end in one that is up to 0.1 eV per atom above the lowest, with another gap and another ranking of the magnetic orders. In our tests, r²SCAN's volumes for metals with moments on plutonium ran from 6% too small to 10% too large.", "The ground state's moments on plutonium are the spins alone, without the orbital moments that spin–orbit coupling brings. The real moments on plutonium, and their order, may be quite different, and in many such metals they vanish.", "DFT can miss strong correlation in the 5f bands of plutonium, so the real states at the Fermi level may be quite different.", "r²SCAN can give a metal moments that are too large, or that the real one lacks, and can choose the wrong order."], "caution": "The crystal's structure or ground state is in some doubt; see the notes after the results.", "structure": {"cell": {"a": 4.153, "c": 8.314}, "sites": [["La", "1a", 0, 0, 0], ["Pu", "1b", 0.5, 0.5, 0.2795], ["Pd", "2c", 0.5, 0, 0.6266], ["As", "1a", 0, 0, 0.4608], ["As", "1b", 0.5, 0.5, 0.7924], ["O", "2c", 0.5, 0, 0.1412]], "relaxed_in": "r²SCAN", "starting_structure": "a calculated one from the Open Quantum Materials Database"}, "values": {"mean_charges_e": {"La": 1.99, "Pu": 1.97, "Pd": -0.25, "As": -0.39, "O": -1.34}, "charges_of_unlike_sites_e": {"As1": -0.36, "As2": -0.42}, "mean_basin_volumes_Å3": {"La": 19.4, "Pu": 19.0, "Pd": 18.1, "As": 21.6, "O": 12.8}}, "ground_state": {"method": "r²SCAN", "program": "our DFT code", "energy_above_hull_meV_per_atom": 38, "magnetic_order": "antiferromagnetic", "kind_of_order_is_decided_in_this_method": false}, "notes_on_the_results": {"notes": ["The remaining notes are on the crystal's structure and ground state.", "The magnetic order is undecided, since the lowest states are too close to rank with confidence.", "Spin–orbit coupling takes the ground state's density of states at the Fermi level from 0.62 to 0.49 per eV per atom."]}, "run_times": {"this_property": ["Our DFT code, r²SCAN single point with Bader charges (16 atoms, 300 k-points, spin-polarised): 91 s on 16 vCPUs (Intel Xeon)."]}}